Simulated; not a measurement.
{"formula": "Cu2Al2Te3S", "space_group": "C2", "property": "surface energy and band edges", "of": {"face": "(1 1 -1)", "terminations": ["Al, with Te at 0.11 Å beneath it as cut", "CuAlTeS, with Cu at 1.85 Å beneath it as cut"]}, "method": {"name": "r²SCAN+rVV10 on a slab, with HSE06 for the band edges that are marked so", "program": "dft", "known_error": "In our tests on ten faces, ionisation energies were on average 0.4 eV off in HSE06 and 0.8 in r²SCAN, and up to 1.1 and 1.7 too low (MgO), and seven faces' affinities 0.3 and 0.4 eV off on average, and up to 0.9 and 1.2; the surface energy is untested."}, "notes": ["The band edges are the crystal's own, and leave out the face's states in the gap, which either side may hold.", "The cut breaks 4.2 Cu–Te (2.57 to 2.61 Å), 2.1 Al–S (2.30 Å) and 2.1 Al–Te (2.61 Å) bonds per nm², for the two new faces together.", "The slab's two sides differ, so its energy and stress are their means, and any pair of numbers is in the order of the terminations.", "The slab is bare and stoichiometric. A learned potential (PET-OMat) chose its cut and starting positions, from which r²SCAN+rVV10 relaxed it, with its middle held. A reconstruction may have been missed.", "The values leave out spin–orbit coupling.", "The remaining notes are on the crystal's structure and ground state.", "r²SCAN+rVV10 puts Cu's and Ag's filled d levels too high, so such a compound's gap is typically 0.6 to 1.1 eV too narrow, and can close."], "caution": "Some of these results are doubtful; see the notes after them.", "values": {"mean_surface_energy_J_per_m2": 0.54, "ionisation_energy_eV": [5.03, 5.14], "electron_affinity_eV": [3.61, 3.72], "ionisation_energy_hse06_eV": [5.54, 5.62], "electron_affinity_hse06_eV": [3.48, 3.55], "empty_surface_states_below_conduction_bottom_eV": 0.34, "mean_tensile_surface_stress_averaged_over_directions_N_per_m": 0.5, "outer_atoms_move_out_from_slab_middle_A": [{"Al": -0.85}, {"Al": -0.62, "Cu": -0.55, "Te": 0.06, "S": 0.2}]}, "structure": {"cell": {"a": 12.879, "b": 5.823, "c": 5.836, "beta": 116.21}, "sites": [["Cu", "4c", 0.1137, 0, 0.8369], ["Al", "4c", 0.1178, 0.4522, 0.387], ["Te", "2a", 0, 0.7277, 0], ["Te", "4c", 0.2496, 0.7212, 0.7611], ["S", "2b", 0, 0.229, 0.5]], "relaxed_in": "r²SCAN+rVV10", "starting_structure": "a calculated one from the Open Quantum Materials Database", "slab": {"atoms": 40, "thickness_A": 20.6, "surface_cell": {"a": 7.07, "b": 7.13, "gamma": 109.0}}}, "ground_state": {"method": "r²SCAN+rVV10", "program": "dft", "energy_above_hull_meV_per_atom": 33, "magnetic_order": "none"}, "notes_on_the_results": {"notes": ["Relaxing moves Al atoms by up to 1.1 Å, so the values are of a face that has rearranged, and may no longer end as it was cut.", "Another cut of this face gives 0.54 J/m², as the mean of its two sides."]}, "run_times": {"this_property": ["The learned potential PET-OMat, first guess at the structure, which DFT may not use (8 atoms): 11 s on 4 vCPUs (Intel Xeon).", "The learned potential PET-OMat, screening and relaxations of candidate slabs, 3 runs (at most 128 atoms): from 48 s (1 face) to 3.9 min (15 faces) on 16 vCPUs, summing to 5.5 min.", "r²SCAN+rVV10 single point, 15 runs (cell with vacuum): from 18 s (24 atoms, 12 k-points) to 41 s (40 atoms, 9 k-points) on 16 vCPUs (AMD EPYC), summing to 6.7 min.", "r²SCAN+rVV10 single point, 8 runs: from 14 s (8 atoms, 54 k-points) to 42 s (24 atoms, 6 k-points, cell with vacuum) on 4 vCPUs (AMD EPYC), summing to 3.8 min.", "r²SCAN+rVV10 relaxation in a fixed cell, 10 runs (9 k-points, cell with vacuum): from 27 s (24 atoms, 5 steps) to 60 s (40 atoms, 7 steps) on 16 vCPUs (AMD EPYC), summing to 6.2 min.", "r²SCAN+rVV10 single point with band energies, 5 runs (cell with vacuum): from 55 s to 77 s (both of those: 32 atoms, 12 k-points, bands at 29 k-points) on 16 vCPUs (AMD EPYC), summing to 5.5 min.", "r²SCAN+rVV10 single point with band energies, 2 runs (8 atoms, bands at 1 k-point): 8 s (32 k-points) and 14 s (75 k-points) on 4 vCPUs (AMD EPYC).", "HSE06 single point with band energies (8 atoms, 75 k-points, bands at 3 k-points): 43 s on 16 vCPUs (AMD EPYC).", "HSE06 single point, 5 runs (24 atoms, cell with vacuum): from 4.5 min (4 k-points) to 11 min (6 k-points) on 16 vCPUs (AMD EPYC), summing to 34 min.", "Together these used 16 vCPU-hours.", "These runs were for 5 cuts of its faces together."]}}